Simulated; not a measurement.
{"formula": "Ca2YBiO6", "space_group": "R3", "property": "second-order optical susceptibility", "method": {"name": "r²SCAN perturbation theory to third order, for the electrons at low frequency with the ions held", "program": "The DFT code, with our own scripts for the figures over directions", "known_error": "In our tests on 17 crystals with gaps over 1.5 eV in r²SCAN, a main entry was typically 15% from the one measured with infrared light and at worst 3 times it, in NaNO₂, and small entries were far rougher."}, "notes": ["The response has local fields but no excitons, and keeps r²SCAN's own gap, which is about 2.8 eV on its k-mesh, though a mesh can miss the band edges.", "d is half of χ⁽²⁾, in Voigt's notation with x along a and z along c. Symmetry, and Kleinman's at low frequency, gives the entries that aren't listed, and all change sign in the inverted crystal.", "A powder's d is Kurtz and Perry's root mean square over orientations, which ignores phase matching. The largest d is a size, without its sign.", "Miller's ratio is the powder's d over the cube of the mean linear susceptibility.", "Where a cation has a lone pair, as Pb, Bi and Sn can, r²SCAN can greatly overstate the polar distortion, as it did in PbTiO₃ and Sn₂P₂S₆.", "The tests that give the known error had no compound of Bi.", "The values leave out spin–orbit coupling.", "The remaining notes are on the crystal's structure and ground state.", "The gap in r²SCAN is typically 20 to 30% too narrow, by our tests."], "structure": {"cell": {"a": 5.77, "c": 14.835}, "sites": [["Ca", "3a", 0, 0, 0], ["Ca", "3a", 0, 0, 0.4981], ["Y", "3a", 0, 0, 0.2212], ["Bi", "3a", 0, 0, 0.7152], ["O", "9b", 0.0594, 0.3415, 0.7849], ["O", "9b", 0.0678, 0.7001, 0.2893]], "relaxed_in": "r²SCAN", "starting_structure": "a calculated one from the Alexandria database"}, "values": {"powder_d_pm_per_V": 6.24, "largest_d_with_pump_and_harmonic_polarised_alike_pm_per_V": 9.09, "light_polarised_for_that_d": "at θ = 74° from z and φ = −23° from x", "d_pm_per_V": {"d22": 7.07, "d33": -5.85, "d31": 3.29, "d11": 2.61}, "refractive_indices_for_light_polarised": {"across c": 2.045, "along c": 2.016}, "miller_ratio_pm_per_V": 0.201}, "ground_state": {"method": "r²SCAN", "program": "dft", "energy_above_hull_meV_per_atom": 0, "magnetic_order": "none"}, "run_times": {"this_property": ["r²SCAN DFPT Raman tensors and χ⁽²⁾ with their ground state (10 atoms, 4×4×4 k-mesh, 5×5×5 k-mesh for the density and further k-points of its own for the field's response): 43 s on 16 vCPUs (AMD EPYC)."]}}